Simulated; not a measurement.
{"material": "amorphous SiO₂/largely crystalline HfO₂ with an oxide layer of 75% Zr and 25% Al", "family": "dipole layers between amorphous silica and largely crystalline hafnia", "design": {"dopant": "Zr", "codopant": "Al", "share": 25}, "added_cations_1e14_per_cm2": {"Al": 1.81, "Zr": 5.44}, "method": "Learned potentials made this structure. NEP89 quenched the two films, and PET-MAD relaxed them, and then, with every mass set to 25 u, melted the middle of the stack at 5000 K, held it at 3200 K for 4.5 ps, cooled it to 1400 K in 9 ps and then to 100 K, and relaxed it. r²SCAN at 500 eV (PAW, Γ point, dipole correction) then relaxed it for up to 12 steps, towards 0.12 eV/Å. Atoms tagged 0 stayed where the potentials put them, and those tagged 2 moved as one body. The undoped stacks' and crystalline oxides' values were calculated beforehand in the DFT code, with the same PAW files. A threshold shift is the vacuum step of a blank, which is the same stack with a layer of HfO₂, less this stack's.", "check_against_measurements": "This method missed its check: for six elements, differences between mean shifts were 0.32 V off, where 0.25 was allowed and predicting no change gives 0.44. That supports a large change's direction, and not its size. The other quantities are unchecked. Measured with Al alone, in other stacks: +40 mV for each 10¹⁴/cm² (Suarez-Segovia et al., IEEE Electron Device Letters), and +0.12 V for 0.56 nm of its oxide (Zheng et al., IEEE Transactions on Electron Devices, 2022). No measured shift was compared for Zr.", "limits": "There is no silicon channel, gate metal or fixed charge, and the layer was put at the interface by hand. The potentials have no explicit long-range electrostatics. PET-MAD's energies favour large dipoles more than r²SCAN's do, so it probably exaggerates differences between layers. The slab's free faces can set its gap. The melt's height is fixed by an assumed volume for each oxide, which the added thickness mostly repeats.", "note": "This is one small glass. Its step scatters from glass to glass by 0.6 to 1.2 V, depending on the layer, so only the mean of many is a prediction. A state's shares are as the DFT code divides it among the atoms, and another division would give other shares.", "zero_of_the_shifts": "The blank only adds HfO₂ to HfO₂, which should shift nothing, yet its vacuum step lies 0.26 ± 0.05 V from that of the stack with no layer, for an unknown cause. So the zero of these shifts is unsure by about that much, and those from the blank were mostly more negative than the measured ones. This layer's mean shift is negative from the blank and positive from the stack with no layer, so the calculation doesn't show which way it moves a threshold.", "threshold_shift_of_all_cells_V": {"mean": -0.049, "standard_error": 0.066, "cells": 128, "mean_from_the_stack_with_no_layer": 0.216}, "r2SCAN": {"vacuum_step_hafnia_less_silica_eV": -0.651, "slab_gap_eV": 4.443, "highest_filled_state_shares": {"O": 0.95, "Si": 0.0, "Hf": 0.05, "Al": 0.0, "Zr": 0.0}, "lowest_empty_state_shares": {"O": 0.37, "Si": 0.04, "Hf": 0.02, "Al": 0.0, "Zr": 0.56}, "threshold_shift_V": -0.967, "largest_force_left_eV_per_angstrom": 0.049, "dopants": {"Al": {"effective_coordination_number": 4.37, "oxygen_bond_angstrom": 1.799, "share_of_its_oxygens_on_Si": 0.11, "share_of_its_oxygens_on_Hf": 0.33}, "Zr": {"effective_coordination_number": 4.94, "oxygen_bond_angstrom": 2.079, "share_of_its_oxygens_on_Si": 0.58, "share_of_its_oxygens_on_Hf": 0.25}}, "Si_O_Si_bridges": 41, "oxygens_on_one_Si": 15, "O_O_bonds": 0}, "structure_from_the_learned_potentials": {"cell_angstrom": [10.5, 10.5, 29.0], "elements": "O O O O O O Si Si O Si Si O Si Si O O O Si O O O O O Si O Si O O O O O O Si O O Si Si Si O Si O O O O Si O O O Si O O Si Si Si O Si O O O Si O Si O O O Si O O O Si O O O Hf O Hf O O Hf O O O O O Hf Hf O O O O O O Hf O Hf O O O O Hf O O O O O O Hf Hf Hf Hf O O Hf O O O Hf Hf O O O Hf O O O Hf Hf Hf O Hf O O O Hf Hf O O Hf O O O O O Hf O O O O Al Zr Al Zr O Zr O O O O Zr Zr O O O O Zr O O", "tags": "01001011010111000000111110000110010111011001010100001110001000111111111121122112221212221211211211112221111212112222212221212222212112111211211111111111111111111111111", "positions_angstrom": [[6.141, 8.973, 7.356], [2.789, 4.86, 13.469], [9.391, 1.949, 9.116], [10.166, 5.298, 6.31], [0.943, 7.676, 9.845], [6.963, 2.756, 8.468], [8.34, 3.198, 9.255], [0.742, 9.54, 15.138], [1.742, 6.793, 5.538], [4.26, 8.763, 10.596], [8.683, 5.002, 6.916], [8.752, 0.624, 11.191], [1.617, 2.017, 16.219], [4.982, 2.262, 12.216], [5.403, 3.307, 6.511], [3.148, 7.397, 7.715], [1.824, 9.548, 8.039], [3.17, 6.574, 6.31], [3.683, 3.306, 8.488], [4.172, 9.455, 9.105], [4.939, 7.394, 10.126], [4.211, 2.342, 10.782], [10.33, 8.386, 12.088], [3.373, 3.558, 10.111], [2.776, 8.564, 11.446], [0.199, 6.823, 6.06], [8.494, 9.266, 6.632], [4.538, 7.1, 5.582], [6.724, 8.22, 5.061], [1.957, 3.759, 10.986], [1.615, 4.902, 18.402], [7.877, 6.436, 6.695], [0.592, 8.653, 8.626], [3.854, 5.074, 10.406], [10.077, 9.801, 9.109], [9.024, 0.436, 9.592], [1.211, 7.856, 11.402], [6.01, 9.358, 13.179], [7.638, 0.006, 8.87], [9.211, 8.648, 13.342], [9.211, 7.374, 14.316], [3.407, 5.007, 6.562], [8.854, 4.558, 8.489], [0.22, 4.379, 12.889], [5.357, 8.448, 5.999], [7.611, 8.993, 12.987], [4.016, 9.436, 6.341], [5.176, 3.812, 12.693], [8.147, 7.855, 5.85], [7.968, 3.675, 6.23], [6.979, 1.038, 6.523], [7.304, 10.127, 7.344], [5.975, 5.219, 12.38], [5.172, 5.846, 9.9], [8.739, 4.584, 15.419], [4.506, 4.257, 7.477], [0.11, 7.644, 7.462], [5.345, 5.358, 8.391], [9.989, 9.854, 14.128], [3.329, 9.028, 7.789], [9.567, 7.525, 5.082], [6.842, 2.643, 6.858], [8.136, 3.224, 10.868], [0.132, 8.667, 16.38], [6.461, 1.617, 12.065], [8.064, 1.951, 11.919], [6.406, 5.352, 10.814], [4.986, 8.324, 14.061], [4.836, 6.331, 12.658], [1.644, 4.731, 12.292], [1.645, 6.432, 12.086], [2.085, 8.985, 14.288], [10.424, 3.511, 23.938], [3.466, 9.073, 18.541], [1.668, 10.096, 18.389], [10.422, 10.201, 22.412], [5.172, 9.083, 22.125], [8.716, 5.19, 18.163], [5.191, 6.545, 19.819], [5.171, 6.361, 21.926], [5.173, 3.831, 22.116], [6.92, 3.512, 23.935], [3.444, 5.15, 20.223], [8.672, 9.086, 22.119], [5.151, 1.289, 19.838], [6.922, 4.95, 22.406], [10.424, 6.317, 23.877], [10.42, 1.068, 23.889], [6.884, 2.484, 20.187], [1.671, 9.081, 22.12], [10.37, 5.21, 20.252], [3.468, 7.706, 20.085], [1.671, 7.609, 23.509], [1.96, 2.273, 17.867], [3.528, 3.825, 18.504], [8.673, 3.836, 22.123], [5.169, 7.78, 18.142], [0.049, 7.71, 19.779], [0.468, 5.783, 16.213], [6.945, 9.199, 18.514], [5.18, 1.11, 21.928], [8.672, 6.364, 21.923], [3.419, 8.757, 23.939], [6.986, 10.477, 20.259], [6.988, 7.693, 19.914], [0.005, 2.66, 16.489], [6.86, 3.834, 18.707], [1.672, 2.362, 23.514], [8.754, 6.514, 19.758], [5.171, 7.61, 23.512], [2.23, 7.329, 17.944], [8.686, 10.368, 18.332], [10.424, 4.948, 22.406], [3.422, 6.315, 23.881], [1.676, 6.358, 21.923], [10.42, 8.759, 23.936], [3.422, 10.196, 22.411], [10.333, 9.182, 18.426], [6.921, 6.318, 23.88], [6.922, 8.76, 23.938], [8.673, 1.116, 21.928], [1.696, 1.183, 19.75], [1.674, 3.829, 22.119], [5.661, 0.094, 14.149], [3.423, 3.509, 23.936], [3.423, 4.947, 22.406], [8.671, 7.614, 23.508], [5.174, 2.364, 23.51], [3.424, 1.067, 23.881], [8.658, 1.318, 19.808], [1.668, 1.109, 21.931], [8.75, 7.765, 17.993], [6.996, 5.19, 20.253], [6.922, 10.202, 22.413], [10.284, 3.77, 18.233], [10.4, 10.467, 20.238], [3.352, 2.42, 19.998], [8.672, 2.363, 23.515], [5.193, 10.298, 18.5], [0.011, 2.451, 19.73], [6.926, 1.069, 23.888], [3.123, 4.39, 16.518], [5.67, 3.892, 15.356], [1.729, 6.432, 19.791], [5.236, 9.452, 11.704], [6.79, 9.062, 16.497], [5.234, 2.637, 18.265], [5.2, 5.131, 18.371], [2.156, 5.95, 16.746], [9.193, 6.673, 16.185], [7.043, 4.887, 15.009], [10.035, 3.38, 14.47], [3.391, 10.42, 20.257], [5.462, 7.755, 16.11], [8.797, 2.276, 13.317], [3.407, 6.69, 15.513], [8.469, 2.68, 18.251], [6.96, 6.379, 15.957], [3.278, 7.037, 13.617], [3.833, 3.489, 14.783], [3.888, 9.345, 16.444], [1.582, 2.864, 14.764], [3.942, 1.772, 13.359], [3.411, 1.735, 15.91], [3.74, 0.015, 14.893], [7.215, 5.298, 13.337], [1.339, 0.436, 15.729]]}, "structure_after_r2SCAN": {"cell_angstrom": [10.5, 10.5, 29.0], "elements": "O O O O O O Si Si O Si Si O Si Si O O O Si O O O O O Si O Si O O O O O O Si O O Si Si Si O Si O O O O Si O O O Si O O Si Si Si O Si O O O Si O Si O O O Si O O O Si O O O Hf O Hf O O Hf O O O O O Hf Hf O O O O O O Hf O Hf O O O O Hf O O O O O O Hf Hf Hf Hf O O Hf O O O Hf Hf O O O Hf O O O Hf Hf Hf O Hf O O O Hf Hf O O Hf O O O O O Hf O O O O Al Zr Al Zr O Zr O O O O Zr Zr O O O O Zr O O", "tags": "01001011010111000000111110000110010111011001010100001110001000111111111121122112221212221211211211112221111212112222212221212222212112111211211111111111111111111111111", "positions_angstrom": [[6.141, 8.973, 7.356], [3.027, 4.726, 13.383], [9.391, 1.949, 9.116], [10.166, 5.298, 6.31], [1.051, 7.666, 9.807], [6.963, 2.756, 8.468], [8.346, 3.196, 9.262], [1.089, 9.308, 15.054], [1.742, 6.793, 5.538], [4.389, 8.73, 10.564], [8.683, 5.002, 6.916], [8.905, 0.569, 11.176], [2.003, 1.778, 16.1], [5.168, 2.092, 12.082], [5.403, 3.307, 6.511], [3.148, 7.397, 7.715], [1.824, 9.548, 8.039], [3.17, 6.574, 6.31], [3.683, 3.306, 8.488], [4.172, 9.455, 9.105], [5.027, 7.343, 10.097], [4.358, 2.208, 10.675], [10.547, 8.276, 12.068], [3.498, 3.468, 10.114], [2.941, 8.48, 11.411], [0.199, 6.823, 6.06], [8.494, 9.266, 6.632], [4.538, 7.1, 5.582], [6.724, 8.22, 5.061], [2.09, 3.637, 10.961], [2.07, 4.58, 18.238], [7.877, 6.436, 6.695], [0.592, 8.653, 8.626], [4.024, 4.957, 10.484], [10.077, 9.801, 9.109], [9.041, 0.43, 9.574], [1.404, 7.759, 11.359], [6.276, 9.249, 13.091], [7.638, 0.006, 8.87], [9.458, 8.498, 13.329], [9.459, 7.189, 14.248], [3.407, 5.007, 6.562], [8.854, 4.558, 8.489], [0.436, 4.248, 12.891], [5.357, 8.448, 5.999], [7.874, 8.857, 12.918], [4.016, 9.436, 6.341], [5.38, 3.645, 12.549], [8.147, 7.855, 5.85], [7.968, 3.675, 6.23], [6.979, 1.038, 6.523], [7.304, 10.127, 7.344], [6.248, 5.032, 12.294], [5.276, 5.793, 9.919], [9.065, 4.304, 15.334], [4.506, 4.257, 7.477], [0.11, 7.644, 7.462], [5.345, 5.358, 8.391], [10.278, 9.673, 14.134], [3.329, 9.028, 7.789], [9.567, 7.525, 5.082], [6.842, 2.643, 6.858], [8.201, 3.184, 10.883], [0.567, 8.381, 16.272], [6.64, 1.451, 11.969], [8.219, 1.879, 11.905], [6.585, 5.298, 10.716], [5.255, 8.21, 13.955], [5.166, 6.162, 12.672], [1.836, 4.628, 12.262], [1.849, 6.312, 11.999], [2.404, 8.747, 14.188], [10.944, 3.008, 23.805], [3.959, 8.671, 18.43], [2.172, 9.727, 18.257], [10.942, 9.698, 22.28], [5.692, 8.58, 21.992], [9.208, 4.748, 18.049], [5.698, 6.1, 19.674], [5.692, 5.858, 21.793], [5.693, 3.328, 21.983], [7.44, 3.009, 23.802], [3.938, 4.681, 20.061], [9.192, 8.584, 21.987], [5.654, 0.849, 19.711], [7.442, 4.447, 22.273], [10.944, 5.814, 23.745], [10.94, 0.565, 23.756], [7.382, 2.004, 20.066], [2.191, 8.578, 21.988], [10.863, 4.696, 20.112], [3.978, 7.249, 19.955], [2.191, 7.106, 23.376], [2.308, 1.988, 17.774], [4.042, 3.42, 18.34], [9.193, 3.333, 21.991], [5.628, 7.357, 17.972], [0.535, 7.229, 19.684], [0.894, 5.532, 15.975], [7.464, 8.756, 18.375], [5.7, 0.607, 21.796], [9.192, 5.861, 21.79], [3.939, 8.254, 23.807], [7.509, 9.989, 20.131], [7.475, 7.22, 19.753], [0.402, 2.397, 16.381], [7.38, 3.371, 18.596], [2.192, 1.859, 23.381], [9.245, 6.048, 19.634], [5.691, 7.108, 23.379], [2.634, 7.013, 17.841], [9.215, 9.912, 18.211], [10.944, 4.445, 22.273], [3.943, 5.812, 23.749], [2.196, 5.856, 21.791], [10.94, 8.256, 23.804], [3.942, 9.693, 22.278], [10.869, 8.728, 18.332], [7.441, 5.815, 23.748], [7.442, 8.257, 23.805], [9.193, 0.613, 21.796], [2.199, 0.751, 19.647], [2.194, 3.326, 21.987], [5.988, -0.038, 14.104], [3.943, 3.006, 23.804], [3.943, 4.444, 22.274], [9.191, 7.111, 23.375], [5.694, 1.861, 23.378], [3.945, 0.564, 23.748], [9.164, 0.829, 19.703], [2.188, 0.606, 21.798], [9.247, 7.334, 17.885], [7.507, 4.715, 20.132], [7.442, 9.699, 22.28], [10.806, 3.336, 18.274], [10.916, 9.969, 20.117], [3.852, 1.972, 19.818], [9.192, 1.86, 23.382], [5.712, 9.864, 18.389], [0.511, 1.968, 19.723], [7.446, 0.566, 23.756], [3.564, 4.126, 16.402], [6.014, 3.556, 15.165], [2.241, 6.02, 19.678], [5.436, 9.382, 11.639], [7.27, 8.714, 16.355], [5.737, 2.208, 18.136], [5.729, 4.692, 18.239], [2.542, 5.642, 16.628], [9.578, 6.321, 16.05], [7.375, 4.573, 14.876], [10.368, 3.116, 14.419], [3.9, 9.964, 20.135], [5.881, 7.485, 15.943], [8.983, 2.151, 13.289], [3.775, 6.453, 15.414], [9.012, 2.231, 18.203], [7.301, 6.053, 15.825], [3.549, 6.859, 13.557], [4.149, 3.277, 14.62], [4.311, 9.074, 16.351], [1.947, 2.632, 14.64], [4.18, 1.553, 13.235], [3.775, 1.535, 15.824], [4.09, -0.218, 14.844], [7.526, 4.993, 13.2], [1.753, 0.187, 15.618]]}, "run_times": ["melt and quench of 2 cells with the learned potential PET-MAD, 64 runs (167 atoms): 2,811 to 7,148 s each on 4 vCPUs (AMD EPYC, Intel Xeon).", "r²SCAN relaxation, 128 runs (167 atoms): 130 to 963 s each on 16 vCPUs (AMD EPYC, Intel Xeon).", "HSE06 single point, 4 runs (167 atoms): 444 to 1,041 s each on 16 vCPUs (AMD EPYC, Intel Xeon)."]}